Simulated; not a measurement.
{"formula": "AuO", "space_group": "C2/c", "property": "Seebeck coefficient against doping and temperature", "of": {"carriers": "holes"}, "method": {"name": "Boltzmann equation at a constant relaxation time, on HSE06's bands with spin–orbit coupling, as our own script fitted them to its levels and r²SCAN's", "program": "The DFT code and BoltzTraP2 26.3.1", "known_error": "In our tests on five undoped semimetals at 300 K, it had the wrong sign in two, and missed the measured coefficients by 8 to 79 μV/K, while it gave another, Fe₂VAl, a false gap of about 1 eV. In later tests with the DFT code on ScAs and WSi₂, whose bands overlap by over 1 eV, it had the right signs, and missed their small coefficients by up to 7 μV/K. Our only test on a doped crystal whose bands overlap by over 0.1 eV in r²SCAN was Cu₃SbSe₄, which is really a semiconductor, and there it missed measured coefficients by up to 370 μV/K."}, "notes": ["BoltzTraP2 interpolated the bands from 622 k-points that symmetry leaves distinct, and misses further points near the edges by about 1 meV.", "The undoped values hang on the gap, and the coefficient above all on the assumption that electrons and holes have the same relaxation time.", "Each mass is that of one parabolic band with as many holes and the same conductivity or Seebeck coefficient. Those are of the holes alone, and count the undoped crystal's own among them.", "While one sign of carrier conducts, the coefficient depends on how the relaxation time changes with energy, and not on its length. The second set of values has scattering in proportion to the density of states, which in doped crystals missed measurements by more, nearly always falling short, and sometimes had the wrong sign.", "The highest power factor is sought among the dopings of 10¹⁷ to 10²¹ per cm³ that give the coefficient the carriers' own sign, and leave the Fermi level within 0.5 eV of the gap.", "Doping only moves the Fermi level in the static crystal's bands, which is crude at 10²¹ per cm³. Phonon drag and polarons are left out, and whether the crystal can be so doped or so heated isn't calculated."], "caution": "Some of these results are doubtful; see the notes after them.", "structure": {"cell": {"a": 13.022, "b": 3.833, "c": 5.607, "beta": 113.69}, "sites": [["Au", "4a", 0, 0, 0], ["Au", "4c", 0.25, 0.25, 0], ["O", "8f", 0.1661, 0.0949, 0.627]], "relaxed_in": "r²SCAN", "starting_structure": "a calculated one from the Open Quantum Materials Database"}, "values": {"net_doping_per_cm3": [1e+18, 1e+19, 1e+20, 1e+21], "seebeck_coefficient_microvolt_per_K": {"300 K": [73, 138, 159, 36], "600 K": [36, 47, 123, 72], "900 K": [21, 26, 66, 99]}, "seebeck_coefficient_with_scattering_by_density_of_states_microvolt_per_K": {"300 K": [109, 146, 117, 26], "600 K": [46, 54, 103, 49], "900 K": [30, 33, 61, 73]}, "seebeck_coefficient_by_axis_microvolt_per_K": {"best conducting": {"300 K": [93, 154, 161, 40], "600 K": [61, 72, 139, 79], "900 K": [52, 57, 94, 109]}, "second": {"300 K": [30, 99, 145, 16], "600 K": [-29, -18, 66, 31], "900 K": [-66, -62, -26, 31]}, "third": {"300 K": [-68, 22, 180, 33], "600 K": [-71, -58, 61, 59], "900 K": [-90, -85, -38, 64]}}, "conductivity_over_relaxation_time_1e18_per_ohm_m_s": {"300 K": [1.5, 1.7, 6.9, 50], "600 K": [7.5, 7.6, 9.7, 48], "900 K": [15, 15, 16, 47]}, "conductivity_over_relaxation_time_by_axis_1e18_per_ohm_m_s": {"best conducting": {"300 K": [3.4, 3.9, 16, 120], "600 K": [17, 17, 22, 120], "900 K": [34, 35, 38, 120]}, "second": {"300 K": [1.0, 1.1, 4.0, 20], "600 K": [4.8, 4.8, 5.4, 18], "900 K": [9.3, 9.2, 9.0, 16]}, "third": {"300 K": [0.18, 0.18, 0.57, 6.0], "600 K": [1.1, 1.1, 1.1, 5.3], "900 K": [2.4, 2.4, 2.3, 4.8]}}, "undoped_seebeck_coefficient_microvolt_per_K": {"300 K": 65, "600 K": 35, "900 K": 20}, "undoped_seebeck_coefficient_with_scattering_by_density_of_states_microvolt_per_K": {"300 K": 104, "600 K": 45, "900 K": 29}, "undoped_seebeck_coefficient_by_axis_microvolt_per_K": {"best conducting": {"300 K": 86, "600 K": 60, "900 K": 52}, "second": {"300 K": 22, "600 K": -30, "900 K": -66}, "third": {"300 K": -77, "600 K": -72, "900 K": -90}}, "undoped_conductivity_over_relaxation_time_1e18_per_ohm_m_s": {"300 K": 1.5, "600 K": 7.5, "900 K": 15}, "undoped_conductivity_over_relaxation_time_by_axis_1e18_per_ohm_m_s": {"best conducting": {"300 K": 3.4, "600 K": 17, "900 K": 34}, "second": {"300 K": 1.0, "600 K": 4.8, "900 K": 9.3}, "third": {"300 K": 0.18, "600 K": 1.1, "900 K": 2.4}}, "undoped_carriers_of_each_sign_per_cm3": {"300 K": 1.4e+19, "600 K": 7.3e+19, "900 K": 1.6e+20}, "fermi_level_below_the_valence_band_top_eV": {"300 K": [-0.03, -0.02, 0.04, 0.22], "600 K": [-0.03, -0.02, 0.01, 0.21], "900 K": [-0.02, -0.02, 0.0, 0.2]}, "conductivity_mass_in_electron_masses": {"300 K": [0.41, 0.41, 0.42, 0.56], "600 K": [0.47, 0.47, 0.47, 0.58], "900 K": [0.53, 0.53, 0.53, 0.62]}, "seebeck_mass_in_electron_masses": {"300 K": [1.5, 1.5, 1.5, 1.2], "600 K": [1.4, 1.4, 1.4, 1.3], "900 K": [1.4, 1.4, 1.4, 1.3]}, "highest_power_factor_over_relaxation_time_1e10_W_per_m_K2_s": {"300 K": 18, "600 K": 34, "900 K": 46}, "doping_at_that_power_factor_per_cm3": {"300 K": 1e+20, "600 K": 4e+20, "900 K": 9e+20}, "seebeck_coefficient_at_that_power_factor_microvolt_per_K": {"300 K": 135, "600 K": 120, "900 K": 105}, "gap_of_these_bands_eV": 0.08}, "ground_state": {"method": "r²SCAN", "program": "dft", "energy_above_hull_meV_per_atom": 4, "magnetic_order": "none"}, "notes_on_the_results": {"notes": ["The bands are r²SCAN's, corrected by a fit to HSE06's own levels at 59 k-points. Near the edges the fit misses a point that is left out of it by about 7 meV, on average.", "The bands have a gap of 0.08 eV, against an overlap of 0.19 eV in r²SCAN with spin–orbit coupling. A narrow gap or an overlap can change much with the method, and these results with it. HSE06 was made self-consistent on a thin k-mesh, which can widen a narrow gap by about 0.05 eV.", "Within 0.3 eV of their top, the valence bands have maxima at a point near k = (1, 0.27, 0) (2 valleys). Here k is in the reciprocal axes of the conventional cell. Valleys with a barrier of under 15 meV between them count as one.", "If the real crystal has a gap, even HSE06 may leave it too narrow or closed, since the structure was relaxed without one, which can move the bonds that set it.", "The undoped crystal's own electrons and holes change the coefficient by 10 μV/K or more up to 10¹⁹ per cm³ at 300 K, up to 10²⁰ at 600 K and up to 10²⁰ at 900 K, and the second set's often at heavier doping and lower temperature too. Those values hang on the gap, and on giving electrons and holes the same relaxation time.", "The values without an axis are for grains of all orientations side by side. In so low a symmetry the axes are the conductivity's principal ones, which are found anew at each doping and temperature. It can conduct under 5% as well along the third as it does at best, so the coefficient there is of little use, and a few carriers of the other sign can set it.", "The remaining notes are on the crystal's structure and ground state.", "The ground state's bands, in r²SCAN, touch or overlap only slightly, and that functional can close a real gap."]}, "run_times": {"this_property": ["r²SCAN+SOC single point with band energies, 9 runs (8 atoms, 432 k-points): from 17 s (bands at 53 k-points) to 60 s (bands at 111 k-points) on 16 vCPUs, summing to 4.6 min.", "Gaussian-process model of a hybrid's correction to the bands, 4 runs: 1 s each on 4 vCPUs (Intel Xeon), summing to 4 s.", "HSE06+SOC single point with band energies, 3 runs (8 atoms, 36 k-points, light settings): from 33 s (bands at 18 k-points) to 47 s (bands at 14 k-points) on 16 vCPUs (AMD EPYC), summing to 2.0 min.", "BoltzTraP2, band interpolation and Boltzmann transport (8 atoms, 3 bands, 622 irreducible k-points): 7 s on 4 vCPUs (Intel Xeon).", "BoltzTraP2, band interpolation and search for valleys (8 atoms, 3 bands, 622 irreducible k-points): 6 s on 4 vCPUs (Intel Xeon).", "Together these used 1.8 vCPU-hours."]}}